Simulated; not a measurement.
{"formula": "Ra2CdAs2", "space_group": "Cmc2_1", "property": "refractive index and optical absorption", "method": {"name": "r²SCAN+rVV10 by independent particles, moved to HSE06's gap, without excitons, local fields, phonons or spin–orbit coupling", "program": "dft", "known_error": "In our tests on 54 crystals with direct gaps over 1.2 eV, it missed the refractive index measured below the gap by 3% on average, while Abbe numbers were about a quarter too high, and absorption near the edge was often only half the measured."}, "notes": ["The remaining notes are on the crystal's structure and ground state.", "Nearly all the compounds of Ra from which the hull is built are copies of like elements' compounds, so a missing competing phase is likelier than usual."], "caution": "Some of these results are doubtful; see the notes after them.", "values": {"refractive_index_at_long_wavelengths": 3.13, "electronic_permittivity": 9.8, "refractive_index_at_589_nm": 3.69, "refractive_index_at_589_nm_by_polarisation": {"along a": 3.88, "along b": 3.54, "along c": 3.66}, "birefringence_at_long_wavelengths": 0.011, "birefringence_at_589_nm": 0.34, "abbe_number": null, "onset_of_direct_absorption_at_1_per_μm_eV": 0.95, "onset_above_band_gap_eV": 0.21, "onset_of_direct_absorption_at_10_per_μm_eV": 2.0, "direct_absorption_at_589_nm_per_μm": 12, "efficiency_of_an_ideal_solar_cell_0.5_μm_thick_by_direct_absorption_percent": 21.2}, "structure": {"cell": {"a": 4.677, "b": 17.753, "c": 8.344}, "sites": [["Ra", "4a", 0, 0.0402, 0], ["Ra", "4a", 0, 0.2043, 0.3337], ["Cd", "4a", 0, 0.4064, 0.1445], ["As", "4a", 0, 0.169, 0.7199], ["As", "4a", 0, 0.441, 0.8028]], "relaxed_in": "r²SCAN+rVV10", "starting_structure": "a guess, made by putting other elements into another crystal's structure, with its cell estimated from like compounds, by learned potentials and a fit to DFT's volumes"}, "ground_state": {"method": "r²SCAN+rVV10", "program": "dft", "energy_above_hull_meV_per_atom": 0, "magnetic_order": "none"}, "notes_on_the_results": {"notes": ["Every transition is moved up by 0.27 eV, which makes the least direct gap 0.73 eV, as in HSE06. That is also its band gap.", "The transition across r²SCAN+rVV10's least direct gap, at Γ, is allowed: its Kane energy 2|p|²/m is 1.08 eV, as a mean over polarisations (3.2 along a, 0.00 along b and 0.00 along c).", "Some polarisation reaches 1 per μm at 0.79 eV, and at 0.96 eV all of them do, a spread of 0.17 eV. By axis, it is first reached at 0.79 eV along a, 0.96 eV along b and 0.96 eV along c.", "Up to 8 eV, the mean ε₂, smoothed by 0.1 eV, has a peak of 13 at 3.5 eV.", "Light of 589 nm lies above the direct gap, so the index there is the real part of a complex one, which we haven't tested and which can change fast with the wavelength. The mean index rises by 0.3611 from 656 to 486 nm, for an Abbe number of 7.5, which doesn't count, since the crystal absorbs at or near those wavelengths.", "Sunlight (AM1.5G) offers 58.8 mA/cm² above the band gap of 0.73 eV, of which a film 500 nm thick on a mirror, with no reflection at its front, absorbs 51.1. With only the radiative loss of a perfect absorber with that gap, a film's efficiency would be 21.2%.", "Spin–orbit coupling, which is left out, narrows the least direct gap by 0.08 eV, and may move the onsets by as much.", "The onsets share the error of HSE06's gap. In our tests on 27 semiconductors to which it gave under 1 eV, HSE06 missed the measured gap by 0.2 eV on average.", "The remaining notes are on the crystal's structure and ground state.", "In r²SCAN+rVV10, a gap as narrow as this crystal's is often half the real one, or less."]}, "run_times": {"this_property": ["HSE06 single point (10 atoms, 48 k-points): 73 s on 16 vCPUs (Intel Xeon).", "r²SCAN+rVV10 single point with independent-particle optics, 2 runs (10 atoms, 120 k-points): 3.3 min (1 k-point for the optics, 34 empty bands) and 30 min (80 empty bands, k·p interpolation between the k-points) on 4 vCPUs (Intel Xeon).", "Together these used 2.5 vCPU-hours."]}}